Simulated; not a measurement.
{"formula": "Cs3Y2USe6", "space_group": "C2/m", "property": "relaxed structure and formation energy", "method": {"name": "r²SCAN+rVV10", "program": "dft", "known_error": "On compounds of Pa to Cm in our tests, with or without rVV10, it missed over 50 measured formation enthalpies by 0.07 to 0.08 eV per atom and 147 volumes by 2.2% on average. Its competing phases and elements may have used any of our builds. Put on one zero, their energies agreed within 0.13 meV per atom in nine of ten, but about one magnetic run in fifty ended in another state."}, "notes": ["A learned potential took the relaxation's first steps, and DFT finished it. No distortion of lower symmetry was looked for, except any that an order of spins or orbitals brings, so the crystal may be unstable against one.", "The values with spin–orbit coupling rest on a further run, with no atom moved and the spins started along c. All the others leave it out. With Pa to Cm we haven't tested the coupling's effect on the formation energy against measurement, and it can differ much between functionals and between programs.", "The hull is built from a list of measured and predicted phases of these elements, in the same method. Most of those were relaxed by a learned potential and then loosely by DFT, which in a few left the potential's cell as it was.", "In our tests the cohesive energies of 22 transition metals missed by 0.4 eV per atom on average, and a compound carries its elements' errors in proportion.", "In our tests the cohesive energies of Th to Cm missed by up to 1 eV per atom.", "A label such as Cs1 counts that element's sites, in the structure's order.", "The formation energy is relative to bcc Cs, hcp Y (ferromagnetic in r²SCAN+rVV10, unlike the real metal; the moments lower that metal by about 40 meV per Y atom), α-U and trigonal Se.", "Our list of phases has no other structure of this formula, so none was compared.", "A partly filled 5f shell has several states in r²SCAN, and a calculation can end in one that is up to 0.1 eV per atom above the lowest, with another gap and another ranking of the magnetic orders.", "The moments on uranium are the spins alone, without the orbital moment, which opposes the spin and is usually as large or larger. The real moments on uranium, and their order, may be quite different, or they may vanish.", "Uranium has no stable isotope, so this crystal is radioactive.", "Its gap is called direct or indirect in the zone of the magnetic cell, which is twice as large as the crystal's primitive cell and folds its bands. r²SCAN puts the filled 5f levels of uranium too high and the empty ones too low, so the real gap may be much wider than r²SCAN's.", "Its band edges weren't searched for again with spin–orbit coupling, so its gap with that may be too wide. Its two gaps alone don't show whether spin–orbit coupling has inverted the bands.", "With spin–orbit coupling a gap in r²SCAN+rVV10 is usually too narrow, unless the bands are inverted, so it needn't be nearer the real one than the gap without.", "r²SCAN+rVV10 can choose the wrong magnetic order, or give one to a crystal that really has none."], "values": {"formation_energy_eV_per_atom": -1.902, "energy_above_hull_meV_per_atom": 3, "cohesive_energy_eV_per_atom": 4.67, "band_gap_eV": 0.23, "gap_is_direct": true, "least_direct_gap_eV": 0.23, "density_g_per_cm3": 5.44, "volume_Å3_per_atom": 32.76, "magnetic_order": "antiferromagnetic", "kind_of_order_is_decided_in_this_method": true, "net_moment_μB_per_formula_unit": 0.0, "formation_energy_with_spin_orbit_eV_per_atom": -1.891, "band_gap_with_spin_orbit_eV": 0.1, "dimensions_of_bonding": 3, "is_polar": false, "nearest_neighbours_Å": {"Y–Se": 2.9, "U–Se": 2.96, "Cs–Se": 3.54}, "neighbours": {"Cs1": "6 Se (2 at 3.54 and 4 at 3.59 Å)", "Cs2": "6 Se (2 at 3.55 and 4 at 3.59 Å)", "Y": "6 Se at 2.90 Å [YSe₆ octahedron, angles 85 to 94°]", "U": "6 Se at 2.96 Å [USe₆ octahedron, angles 85 to 95°]", "Se1": "2 Y at 2.90 Å, 1 U at 2.96 Å and 3 Cs (1 at 3.54 and 2 at 3.59 Å)", "Se2": "2 Y at 2.90 Å, 1 U at 2.96 Å and 3 Cs (1 at 3.55 and 2 at 3.59 Å)"}, "lowest_mixture_of_other_formulas": [{"formula": "CsYSe2", "space_group": "R-3m", "share_of_atoms": 0.667, "formation_energy_eV_per_atom": -2.045, "structure_is_by_analogy": true}, {"formula": "CsUSe2", "space_group": "P6_3/mmc", "share_of_atoms": 0.333, "formation_energy_eV_per_atom": -1.624, "structure_is_from": "Alexandria"}], "energy_above_that_mixture_meV_per_atom": 3}, "structure": {"cell": {"a": 7.387, "b": 12.794, "c": 8.676, "beta": 106.49}, "sites": [["Cs", "2a", 0, 0, 0], ["Cs", "4g", 0, 0.3345, 0], ["Y", "4h", 0, 0.1668, 0.5], ["U", "2d", 0, 0.5, 0.5], ["Se", "4i", 0.2221, 0, 0.6879], ["Se", "8j", 0.2332, 0.3297, 0.6886]], "relaxed_in": "r²SCAN+rVV10", "before_relaxation": {"source": "a calculated one from the Alexandria database", "space_group": "C2/m", "cell": {"a": 7.435, "b": 12.877, "c": 8.749, "beta": 106.45}, "sites": [["Cs", "2a", 0, 0, 0], ["Cs", "4g", 0, 0.3328, 0], ["Y", "4h", 0, 0.1666, 0.5], ["U", "2d", 0, 0.5, 0.5], ["Se", "4i", 0.2263, 0, 0.6868], ["Se", "8j", 0.2301, 0.332, 0.6865]]}}, "notes_on_the_results": {"notes": ["Through its 6 Se, Y shares edges with 3 Y and 3 U. Through its 6 Se, U shares edges with 6 Y. That count leaves out Cs."]}, "run_times": {"relaxation_and_ground_state": ["The learned potential PET-OMat, first guess at the structure, which DFT may not use (12 atoms): 10 s on 4 vCPUs (Intel Xeon).", "r²SCAN+rVV10 single point, 4 runs (12 atoms, spin-polarised): from 1.7 min (36 k-points, light settings) to 7.8 min (3×3×3 k-mesh) on 4 vCPUs (Intel Xeon), summing to 18 min.", "r²SCAN+rVV10 single point, 7 runs (spin-polarised): from 50 s (12 atoms, 42 k-points, light settings) to 7.9 min (12 atoms, 128 k-points) on 16 vCPUs, summing to 24 min.", "r²SCAN+rVV10 single point, 2 runs (24 atoms, 60 k-points, spin-polarised): 14 to 27 min each on 32 vCPUs.", "r²SCAN+rVV10 relaxation, with its SCF unconverged, 2 runs (spin-polarised): 2.7 min (12 atoms, 48 k-points) and 3.3 min (24 atoms, 24 k-points) on 16 vCPUs.", "r²SCAN+rVV10 relaxation (12 atoms, 48 k-points, spin-polarised, 4 steps): 3.2 min on 16 vCPUs (AMD EPYC).", "r²SCAN+rVV10 relaxation (24 atoms, 24 k-points, spin-polarised, 3 steps): 18 min on 32 vCPUs (Intel Xeon).", "r²SCAN+rVV10 single point (12 atoms, 32 k-points, light settings): 16 s on 4 vCPUs (Intel Xeon).", "r²SCAN+rVV10 single point, 3 runs (24 atoms, spin-polarised): from 66 s to 2.3 min (both of those: 18 k-points, light settings) on 16 vCPUs, summing to 5.2 min.", "r²SCAN+rVV10 single point with band energies, 3 runs (24 atoms, spin-polarised): from 1.8 min (18 k-points, bands at 12 k-points) to 6.0 min (60 k-points, bands at 131 k-points) on 16 vCPUs (Intel Xeon), summing to 12 min.", "r²SCAN+rVV10+SOC single point with band energies (24 atoms, 18 k-points, bands at 12 k-points): 8.0 min on 16 vCPUs (Intel Xeon).", "Together these used 48 vCPU-hours."]}}